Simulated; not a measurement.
{"formula": "ZnGeO3", "space_group": "Amm2", "property": "infrared spectrum", "method": {"name": "r²SCAN, from the harmonic vibrations at Γ and the Born charges", "program": "our DFT code", "known_error": "In our tests of r²SCAN on 200 measured infrared and Raman lines of 41 crystals, half of the frequencies were within 1.6% and nine in ten within 7%, soft ones worst, but no intensity was compared with a measurement."}, "notes": ["Only a few kinds of bond are examined in naming a mode's motion, so it may also stretch others.", "The lines are at their harmonic, transverse frequencies. Stability away from Γ wasn't calculated. Intensities are areas, averaged over directions and for a mole of the formula as it's written. A relative one has the largest as 100, and is null where symmetry forbids the line. Brackets give the direction of the field that is absorbed. Only the main shares of the kinetic energy are given.", "The remaining notes are on the crystal's structure and ground state.", "The gap of an oxide of Zn, Cd, In or tetravalent Sn in r²SCAN is often half the real one."], "values": {"infrared_active_lines": 11, "strongest_line_cm-1": 780, "its_intensity_km_per_mol": 782, "total_intensity_km_per_mol": 2703, "highest_polar_longitudinal_frequency_cm-1": 892, "lines": [{"frequency_cm-1": 50, "symmetry": "B2 (∥ b)", "relative_intensity": 0, "raman_active": true, "kinetic_energy": "O 92%"}, {"frequency_cm-1": 155, "symmetry": "B1 (∥ a)", "relative_intensity": 0, "raman_active": true, "kinetic_energy": "Ge 45%, Zn 44%"}, {"frequency_cm-1": 187, "symmetry": "A1 (∥ c)", "relative_intensity": 12, "raman_active": true, "kinetic_energy": "Zn 65%, Ge 18%, O 17%"}, {"frequency_cm-1": 267, "symmetry": "B2 (∥ b)", "relative_intensity": 31, "raman_active": true, "kinetic_energy": "O 48%, Zn 48%"}, {"frequency_cm-1": 285, "symmetry": "A2", "relative_intensity": null, "raman_active": true, "kinetic_energy": "O 100%"}, {"frequency_cm-1": 329, "symmetry": "A1 (∥ c)", "relative_intensity": 7, "raman_active": true, "kinetic_energy": "O 79%, Ge 20%"}, {"frequency_cm-1": 362, "symmetry": "B2 (∥ b)", "relative_intensity": 4, "raman_active": true, "kinetic_energy": "O 53%, Ge 34%"}, {"frequency_cm-1": 407, "symmetry": "B1 (∥ a)", "relative_intensity": 79, "raman_active": true, "kinetic_energy": "O 76%, Zn 20%"}, {"frequency_cm-1": 603, "symmetry": "A1 (∥ c)", "relative_intensity": 41, "raman_active": true, "kinetic_energy": "O 83%, Ge 17%", "motion": "stretches Ge–O"}, {"frequency_cm-1": 646, "symmetry": "B1 (∥ a)", "relative_intensity": 56, "raman_active": true, "kinetic_energy": "O 87%", "motion": "stretches Ge–O"}, {"frequency_cm-1": 780, "symmetry": "B2 (∥ b)", "relative_intensity": 100, "raman_active": true, "kinetic_energy": "O 81%, Ge 19%", "motion": "stretches Ge–O"}, {"frequency_cm-1": 847, "symmetry": "A1 (∥ c)", "relative_intensity": 15, "raman_active": true, "kinetic_energy": "O 95%", "motion": "stretches Ge–O"}]}, "structure": {"cell": {"a": 3.005, "b": 5.567, "c": 8.483}, "sites": [["Zn", "2a", 0, 0, 0], ["Ge", "2b", 0.5, 0, 0.3674], ["O", "2a", 0, 0, 0.2485], ["O", "4e", 0.5, 0.2358, 0.9731]], "relaxed_in": "r²SCAN", "starting_structure": "a calculated one from the Alexandria database"}, "ground_state": {"method": "r²SCAN", "program": "our DFT code", "energy_above_hull_meV_per_atom": 87, "magnetic_order": "none"}, "repeats": [{"of": "the infrared spectrum", "report": ["Where the record gives no value, any figure that this repeat has for it isn't a value either.", "The force constants were calculated again, by displacements in VASP with r²SCAN, on the first calculation's structure, with no atom relaxed again. The highest mode lies at 863 cm⁻¹. The line at 780 cm⁻¹ moves to 801. The strengths rest on Born charges from finite fields in VASP with r²SCAN. The strongest line, at 801 cm⁻¹ and of symmetry B2, has 780 km/mol for each formula unit. All the infrared modes together have 2695, or 37.99 km/mol for each Å³. The strongest has 29% of the whole spectrum's strength."]}], "notes_on_the_results": {"notes": ["By symmetry, the optical modes are A2, seen in Raman spectra alone; and 4A1 + 3B1 + 4B2, seen in both Raman and infrared spectra.", "The Born charges, as means over directions and each element's atoms, are 2.27 for Zn, 3.19 for Ge and −1.82 for O. A line's dipole needn't follow from the mean Born charges, since their principal values run from 2.49 to 3.69 for Ge and from −2.62 to −0.96 for O.", "The remaining notes are on the crystal's structure and ground state.", "Another structure of this formula, one from the Materials Project in space group R-3, lies 71 meV per atom below the crystal."]}, "run_times": {"this_property": ["Our DFT code, r²SCAN DFPT Γ-point phonons, permittivity and Born charges with their ground state (5 atoms, 224 k-points, further k-points of its own for the field's response): 16 s on 16 vCPUs (AMD EPYC)."]}}